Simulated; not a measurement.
{"material": "amorphous SiO₂/largely crystalline HfO₂ with an oxide layer of 75% Po and 25% Ta", "family": "dipole layers between amorphous silica and largely crystalline hafnia", "design": {"dopant": "Po", "codopant": "Ta", "share": 25}, "added_cations_1e14_per_cm2": {"Po": 5.44, "Ta": 1.81}, "method": "Learned potentials made this structure. NEP89 quenched the two films, and PET-MAD relaxed them, and then, with every mass set to 25 u, melted the middle of the stack at 5000 K, held it at 3200 K for 4.5 ps, cooled it to 1400 K in 9 ps and then to 100 K, and relaxed it. r²SCAN at 500 eV (PAW, Γ point, dipole correction) then relaxed it for up to 12 steps, towards 0.12 eV/Å. Atoms tagged 0 stayed where the potentials put them, and those tagged 2 moved as one body. The undoped stacks' and crystalline oxides' values were calculated beforehand in the DFT code, with the same PAW files. A threshold shift is the vacuum step of a blank, which is the same stack with a layer of HfO₂, less this stack's.", "check_against_measurements": "This method missed its check: for six elements, differences between mean shifts were 0.32 V off, where 0.25 was allowed and predicting no change gives 0.44. That supports a large change's direction, and not its size. The other quantities are unchecked. No measured shift was compared for Po.", "limits": "There is no silicon channel, gate metal or fixed charge, and the layer was put at the interface by hand. The potentials have no explicit long-range electrostatics. PET-MAD's energies favour large dipoles more than r²SCAN's do, so it probably exaggerates differences between layers. The slab's free faces can set its gap. The melt's height is fixed by an assumed volume for each oxide, which the added thickness mostly repeats.", "note": "This is one small glass. Its step scatters from glass to glass by 0.6 to 1.2 V, depending on the layer, so only the mean of many is a prediction. A state's shares are as the DFT code divides it among the atoms, and another division would give other shares.", "zero_of_the_shifts": "The blank only adds HfO₂ to HfO₂, which should shift nothing, yet its vacuum step lies 0.26 ± 0.05 V from that of the stack with no layer, for an unknown cause. So the zero of these shifts is unsure by about that much, and those from the blank were mostly more negative than the measured ones.", "threshold_shift_of_all_cells_V": {"mean": -0.857, "standard_error": 0.063, "cells": 126, "mean_from_the_stack_with_no_layer": -0.587}, "r2SCAN": {"vacuum_step_hafnia_less_silica_eV": 0.598, "slab_gap_eV": 2.588, "highest_filled_state_shares": {"O": 0.95, "Si": 0.0, "Hf": 0.05, "Po": 0.0, "Ta": 0.0}, "lowest_empty_state_shares": {"O": 0.46, "Si": 0.01, "Hf": 0.04, "Po": 0.48, "Ta": 0.01}, "threshold_shift_V": -1.596, "largest_force_left_eV_per_angstrom": 1.441, "dopants": {"Po": {"effective_coordination_number": 4.27, "oxygen_bond_angstrom": 2.135, "share_of_its_oxygens_on_Si": 0.21, "share_of_its_oxygens_on_Hf": 0.67}, "Ta": {"effective_coordination_number": 4.95, "oxygen_bond_angstrom": 1.93, "share_of_its_oxygens_on_Si": 0.1, "share_of_its_oxygens_on_Hf": 0.5}}, "Si_O_Si_bridges": 44, "oxygens_on_one_Si": 7, "O_O_bonds": 0}, "structure_from_the_learned_potentials": {"cell_angstrom": [10.5, 10.5, 30.0], "elements": "O O Si Si Si Si O Si O O O Si O O O O O O O O Si Si Si Si O O O O O O O Si O O O O O O Si O Si O O O Si Si Si Si O O Si Si Si O O O Si O O O O O O Si Si Si O O O O O O Hf O O O Hf O Hf O O Hf Hf O Hf O O O O Hf O Hf Hf O O O O O O O O O O O O O O O O Hf O O Hf Hf O Hf O O O O Hf Hf Hf O Hf Hf Hf Hf O O O O O O Hf O O O O Hf Hf O O Hf O O O Po O O O O Po Po Ta Po O Ta O O O O Po O O Po O O O", "tags": "0100001111100111010100100100001000100110110110111110111110110001001100001121112222212221222111221122212121111112122221121212122112112221121121211111111111111111111111111", "positions_angstrom": [[1.488, 1.186, 7.101], [3.826, 1.2, 10.455], [5.208, 3.607, 6.445], [2.001, 6.512, 8.666], [0.108, 1.765, 7.796], [2.524, 10.424, 6.875], [8.917, 2.415, 11.021], [8.191, 3.774, 10.643], [4.927, 5.083, 12.84], [3.098, 1.22, 13.15], [10.237, 1.896, 14.415], [10.142, 4.735, 8.095], [2.964, 9.984, 8.394], [9.758, 9.385, 10.372], [4.724, 9.294, 9.992], [8.333, 10.272, 15.167], [0.076, 7.246, 5.302], [9.414, 9.631, 12.913], [6.92, 10.474, 6.314], [0.832, 3.301, 11.824], [5.449, 0.636, 6.648], [6.545, 5.991, 6.587], [4.4, 6.1, 11.73], [3.738, 6.014, 6.31], [5.057, 3.62, 8.062], [6.77, 3.759, 9.931], [7.717, 6.801, 5.831], [5.443, 2.107, 5.968], [2.614, 6.814, 5.478], [1.752, 9.341, 5.943], [2.216, 7.329, 9.99], [5.653, 4.68, 9.125], [9.348, 0.839, 7.286], [1.266, 7.563, 7.67], [7.136, 9.125, 11.025], [9.539, 5.99, 7.275], [3.376, 6.123, 7.895], [5.132, 10.279, 12.324], [9.272, 6.012, 10.751], [9.103, 8.836, 6.416], [5.547, 9.026, 11.34], [0.318, 1.909, 9.387], [10.342, 3.314, 7.315], [8.049, 8.086, 16.67], [5.217, 3.62, 13.493], [9.23, 7.217, 6.231], [4.277, 1.181, 12.04], [9.052, 9.059, 14.376], [4.7, 5.389, 10.252], [9.256, 4.688, 9.539], [0.134, 2.149, 11.026], [4.172, 0.146, 9.273], [1.61, 7.168, 11.474], [8.34, 5.05, 11.669], [0.198, 6.339, 11.362], [1.218, 8.626, 12.025], [0.021, 9.716, 11.772], [7.96, 9.428, 8.511], [0.551, 0.708, 11.644], [6.748, 3.808, 14.007], [6.523, 4.466, 6.019], [3.907, 4.44, 5.882], [3.986, 0.092, 6.128], [8.309, 8.826, 9.965], [1.427, 7.761, 6.053], [8.323, 10.082, 7.084], [5.513, 6.988, 15.995], [2.825, 6.356, 12.159], [5.176, 6.732, 6.12], [1.083, 5.178, 8.706], [6.45, 5.825, 8.238], [5.37, 0.556, 8.267], [9.584, 1.041, 19.187], [2.501, 7.672, 20.519], [7.594, 4.147, 22.876], [3.237, 3.959, 17.9], [6.822, 2.973, 18.195], [8.777, 2.436, 17.967], [7.595, 7.928, 24.255], [0.6, 6.681, 22.674], [4.095, 4.153, 22.886], [5.845, 5.264, 23.159], [4.093, 7.931, 24.261], [9.492, 6.117, 16.674], [5.845, 0.019, 23.168], [0.595, 4.152, 22.885], [9.344, 1.382, 24.648], [5.6, 10.31, 21.015], [2.344, 1.387, 24.655], [4.094, 2.683, 24.279], [5.845, 1.384, 24.645], [7.336, 9.492, 20.132], [7.553, 6.062, 20.461], [5.856, 5.173, 21.068], [2.345, 9.079, 24.692], [2.344, 3.831, 24.698], [2.856, 2.773, 20.191], [0.284, 8.394, 19.796], [9.341, 3.827, 24.697], [0.597, 9.406, 22.875], [4.087, 1.434, 22.692], [8.321, 7.69, 19.542], [2.343, 6.637, 24.639], [4.069, 6.585, 17.966], [7.593, 1.429, 22.69], [10.451, 8.58, 15.056], [4.037, 8.909, 19.074], [1.131, 8.299, 17.473], [0.122, 5.904, 18.766], [9.694, 7.77, 18.009], [9.008, 0.031, 20.843], [4.083, 6.682, 22.675], [7.365, 10.213, 16.987], [0.596, 7.929, 24.26], [5.847, 9.075, 24.687], [2.345, 0.025, 23.173], [7.595, 9.402, 22.869], [9.156, 9.876, 18.045], [2.753, 10.299, 20.932], [4.093, 9.406, 22.876], [1.986, 9.321, 19.151], [0.594, 2.682, 24.28], [4.169, 1.216, 20.27], [9.346, 6.632, 24.627], [1.979, 2.309, 18.105], [9.345, 5.263, 23.159], [2.344, 5.269, 23.164], [4.277, 8.392, 21.021], [6.141, 7.797, 20.746], [5.848, 3.829, 24.698], [3.231, 9.254, 16.692], [4.194, 3.271, 14.681], [5.843, 6.635, 24.626], [0.596, 1.434, 22.693], [7.594, 2.68, 24.276], [2.205, 5.201, 21.031], [7.218, 0.771, 18.909], [9.343, 9.072, 24.685], [2.215, 1.482, 15.913], [9.799, 4.253, 17.75], [9.346, 0.019, 23.168], [0.342, 2.967, 19.069], [7.593, 6.676, 22.672], [0.723, 6.548, 20.562], [7.89, 4.659, 18.906], [0.958, 0.523, 18.679], [8.528, 7.188, 9.977], [3.792, 0.381, 15.08], [0.894, 3.504, 16.566], [2.618, 9.421, 14.309], [5.639, 9.612, 16.065], [6.807, 1.71, 16.409], [1.383, 2.947, 14.551], [7.709, 6.377, 15.577], [4.869, 8.351, 17.353], [8.051, 2.353, 14.806], [9.395, 5.601, 21.115], [1.734, 8.293, 15.624], [2.264, 6.624, 15.313], [8.673, 3.92, 15.876], [6.386, 8.943, 18.348], [5.228, 2.469, 12.31], [4.178, 5.224, 16.385], [5.172, 7.531, 11.842], [3.502, 0.936, 18.462], [3.92, 4.529, 19.911], [5.887, 4.382, 17.094], [5.435, 2.794, 19.667], [8.206, 7.681, 14.034]]}, "structure_after_r2SCAN": {"cell_angstrom": [10.5, 10.5, 30.0], "elements": "O O Si Si Si Si O Si O O O Si O O O O O O O O Si Si Si Si O O O O O O O Si O O O O O O Si O Si O O O Si Si Si Si O O Si Si Si O O O Si O O O O O O Si Si Si O O O O O O Hf O O O Hf O Hf O O Hf Hf O Hf O O O O Hf O Hf Hf O O O O O O O O O O O O O O O O Hf O O Hf Hf O Hf O O O O Hf Hf Hf O Hf Hf Hf Hf O O O O O O Hf O O O O Hf Hf O O Hf O O O Po O O O O Po Po Ta Po O Ta O O O O Po O O Po O O O", "tags": "0100001111100111010100100100001000100110110110111110111110110001001100001121112222212221222111221122212121111112122221121212122112112221121121211111111111111111111111111", "positions_angstrom": [[1.488, 1.186, 7.101], [3.717, 1.083, 10.498], [5.208, 3.607, 6.445], [2.001, 6.512, 8.666], [0.108, 1.765, 7.796], [2.524, 10.424, 6.875], [8.935, 2.421, 11.037], [8.212, 3.782, 10.661], [5.019, 5.032, 12.818], [3.119, 0.982, 13.286], [10.117, 1.714, 14.051], [10.142, 4.735, 8.095], [2.964, 9.984, 8.394], [9.833, 9.4, 10.269], [4.786, 9.279, 9.943], [8.542, 9.986, 15.093], [0.076, 7.246, 5.302], [9.433, 9.602, 12.78], [6.92, 10.474, 6.314], [0.883, 3.275, 11.827], [5.449, 0.636, 6.648], [6.545, 5.991, 6.587], [4.472, 6.071, 11.737], [3.738, 6.014, 6.31], [5.057, 3.62, 8.062], [6.789, 3.785, 9.948], [7.717, 6.801, 5.831], [5.443, 2.107, 5.968], [2.614, 6.814, 5.478], [1.752, 9.341, 5.943], [2.263, 7.326, 9.976], [5.653, 4.68, 9.125], [9.348, 0.839, 7.286], [1.266, 7.563, 7.67], [7.194, 9.11, 11.004], [9.539, 5.99, 7.275], [3.376, 6.123, 7.895], [5.19, 10.237, 12.29], [9.324, 6.021, 10.773], [9.103, 8.836, 6.416], [5.599, 9.0, 11.299], [0.299, 1.93, 9.377], [10.342, 3.314, 7.315], [8.309, 7.738, 16.241], [5.272, 3.518, 13.382], [9.23, 7.217, 6.231], [4.194, 1.056, 12.092], [9.136, 8.786, 14.158], [4.695, 5.37, 10.243], [9.275, 4.685, 9.546], [0.151, 2.148, 11.019], [4.172, 0.146, 9.273], [1.677, 7.172, 11.464], [8.399, 5.053, 11.689], [0.267, 6.326, 11.361], [1.283, 8.643, 11.964], [0.081, 9.716, 11.684], [7.96, 9.428, 8.511], [0.628, 0.7, 11.58], [6.85, 3.479, 13.729], [6.523, 4.466, 6.019], [3.907, 4.44, 5.882], [3.986, 0.092, 6.128], [8.366, 8.822, 9.947], [1.427, 7.761, 6.053], [8.323, 10.082, 7.084], [5.805, 6.311, 15.951], [2.898, 6.37, 12.145], [5.176, 6.732, 6.12], [1.083, 5.178, 8.706], [6.45, 5.825, 8.238], [5.37, 0.556, 8.267], [9.913, 0.409, 19.091], [2.707, 6.908, 19.989], [7.655, 3.486, 22.609], [3.044, 3.608, 17.802], [6.788, 2.187, 18.095], [8.761, 1.55, 17.873], [7.656, 7.266, 23.988], [0.66, 6.02, 22.406], [4.155, 3.491, 22.618], [5.906, 4.602, 22.892], [4.153, 7.269, 23.994], [9.156, 5.478, 16.621], [5.906, -0.642, 22.9], [0.655, 3.49, 22.618], [9.405, 0.721, 24.381], [5.711, 9.595, 20.812], [2.404, 0.725, 24.388], [4.155, 2.021, 24.012], [5.905, 0.723, 24.378], [7.431, 8.866, 19.87], [7.604, 5.396, 20.289], [5.874, 4.551, 20.803], [2.405, 8.418, 24.425], [2.405, 3.17, 24.431], [2.967, 1.825, 19.857], [0.407, 7.718, 19.555], [9.402, 3.166, 24.43], [0.658, 8.744, 22.608], [4.148, 0.772, 22.425], [8.41, 7.021, 19.388], [2.404, 5.975, 24.372], [4.129, 6.199, 17.858], [7.654, 0.768, 22.423], [10.599, 8.193, 14.588], [4.292, 8.708, 18.902], [0.971, 7.702, 17.114], [0.12, 5.254, 18.505], [9.653, 7.124, 17.838], [9.041, -0.547, 20.607], [4.143, 6.02, 22.408], [7.398, 9.687, 16.808], [0.657, 7.268, 23.993], [5.907, 8.414, 24.42], [2.405, -0.636, 22.906], [7.655, 8.74, 22.602], [9.027, 9.287, 18.095], [2.843, 9.616, 20.522], [4.154, 8.745, 22.608], [2.072, 8.523, 18.783], [0.655, 2.021, 24.013], [4.386, 0.265, 19.577], [9.406, 5.971, 24.36], [2.046, 1.811, 17.806], [9.405, 4.601, 22.892], [2.405, 4.608, 22.897], [4.351, 7.719, 20.793], [6.195, 7.145, 20.445], [5.908, 3.167, 24.431], [3.128, 8.693, 16.746], [4.314, 3.2, 14.635], [5.903, 5.974, 24.359], [0.657, 0.773, 22.426], [7.655, 2.019, 24.009], [2.254, 4.465, 20.766], [6.721, 0.066, 18.61], [9.404, 8.411, 24.418], [1.997, 1.031, 15.724], [9.66, 3.594, 17.638], [9.407, -0.642, 22.901], [0.382, 2.309, 18.861], [7.654, 6.014, 22.404], [0.807, 5.834, 20.305], [7.898, 3.848, 18.796], [1.212, -0.124, 18.419], [8.604, 7.186, 9.96], [3.823, -0.035, 15.345], [0.803, 3.063, 16.36], [2.941, 8.997, 14.295], [5.601, 9.051, 15.851], [6.682, 1.124, 16.164], [1.374, 2.504, 14.352], [7.734, 6.044, 15.17], [4.962, 7.771, 17.227], [7.949, 1.85, 14.626], [9.474, 4.921, 20.84], [1.792, 7.805, 15.361], [2.334, 6.159, 15.004], [8.416, 3.251, 15.934], [6.595, 8.106, 18.025], [5.044, 2.431, 12.189], [4.125, 4.598, 16.361], [5.258, 7.494, 11.801], [3.906, 0.704, 17.595], [4.032, 3.65, 19.927], [5.633, 3.617, 17.252], [5.55, 2.103, 19.682], [8.199, 7.534, 13.692]]}, "run_times": ["melt and quench of 2 cells with the learned potential PET-MAD, 64 runs (169 atoms): 2,143 to 4,948 s each on 4 vCPUs (AMD EPYC, Intel Xeon).", "r²SCAN relaxation, 128 runs (169 atoms): 543 to 2,041 s each on 16 vCPUs (AMD EPYC, Intel Xeon).", "HSE06 single point, 4 runs (169 atoms): 779 to 1,603 s each on 16 vCPUs (AMD EPYC)."]}